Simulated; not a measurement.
{"formula": "Pd3AuSb6Te2", "space_group": "R-3", "property": "electric field gradients and quadrupole couplings", "method": {"name": "r²SCAN", "program": "our DFT code", "known_error": "These runs use's own PAW data, which differ from the ground state's."}, "notes": ["The gradients are for atoms at rest. Vzz is the tensor's principal value of largest size. A coupling is the size of eQVzz/h, for the isotope's tabulated quadrupole moment Q (Stone, IAEA, INDC(NDS)-0833, 2021).", "Spin–orbit coupling is left out, which can move the gradients at and beside Au, Sb and Te. In our tests it moved some heavy elements' by next to nothing, and Bi's in Bi₂Se₃ by over half."], "caution": "Some of these results are doubtful; see the notes after them.", "values": {"sites": {"Pd": {"Vzz_1e21_V_per_m2": -2.63, "asymmetry": 0.99, "isotope": "105Pd", "quadrupole_coupling_size_MHz": 42.0, "highest_NQR_line_MHz": 11.1}, "Au": {"Vzz_1e21_V_per_m2": -2.38, "asymmetry": 0.0, "Vzz_axis": "along c", "isotope": "197Au", "quadrupole_coupling_size_MHz": 31.5, "highest_NQR_line_MHz": 15.7}, "Sb": {"Vzz_1e21_V_per_m2": 5.91, "asymmetry": 0.95, "isotope": "121Sb", "quadrupole_coupling_size_MHz": 77.6, "highest_NQR_line_MHz": 20.7}, "Te": {"Vzz_1e21_V_per_m2": 13.2, "asymmetry": 0.0}}}, "structure": {"cell": {"a": 9.352, "c": 11.415}, "sites": [["Pd", "9d", 0.5, 0, 0.5], ["Au", "3b", 0, 0, 0.5], ["Sb", "18f", 0.0004, 0.2543, 0.627], ["Te", "6c", 0, 0, 0.1323]], "relaxed_in": "r²SCAN", "starting_structure": "a calculated one, made by putting other elements into a structure from the Materials Project or the Crystallography Open Database and relaxing it with the learned potential PET-OMat"}, "ground_state": {"method": "r²SCAN", "program": "our DFT code", "energy_above_hull_meV_per_atom": 46, "magnetic_order": "none"}, "notes_on_the_results": {"notes": ["At Au, a coarser mesh of k-points changes the gradient by 8%.", "By Löwdin's projections in our DFT code, Au's d orbitals hold 9.52 electrons, and dxy + dx²−y² − (dxz + dyz)/2 − dz² is −0.04, with z along the axis of Vzz. These counts move charge from anions to cations, so they compare only between sites with like neighbours, and to about 0.03 electron. A positive imbalance makes Vzz more positive, but uneven p orbitals, which aren't counted, often outweigh it.", "The gradient at Pd is what is left of large parts that cancel. In our repeats of gradients over 0.3 × 10²¹ V/m² that passed our other checks, our DFT code's and VASP's sizes differed by over a quarter at 3 of 36 sites of Pd.", "The gradient at Au is less sure than the known error says. Those of linear gold(I) were 11 to 38% too small, and those of square-planar gold(III) up to 1.9 mm/s off, most of all where the measured one is near zero.", "At Pd, Sb and Te, a coarser mesh of k-points may change the gradient by up to a quarter, or by 0.04 × 10²¹ V/m² where it is small.", "Where the asymmetry is near 1, Vzz's sign and axis say little."]}, "run_times": {"this_property": ["Our DFT code, r²SCAN single point with electric field gradients (12 atoms, 686 k-points): 89 s on 4 vCPUs (Intel Xeon).", "Our DFT code, r²SCAN single point with electric field gradients on a coarser k-mesh as a check (12 atoms, 324 k-points): 43 s on 4 vCPUs (Intel Xeon).", "Our DFT code, r²SCAN single point (12 atoms, 324 k-points): 16 s on 16 vCPUs (AMD EPYC).", "Together these used 13 vCPU-minutes."]}}